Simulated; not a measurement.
{"formula": "KAuI2", "space_group": "R-3m", "property": "refractive index and optical absorption", "method": {"name": "r²SCAN with spin–orbit coupling, by independent particles, with the shift that would give HSE06's gap without the coupling, and without excitons, local fields or phonons", "program": "dft", "known_error": "In our tests it missed 15 measured gaps of compounds of Tl, Pb or Bi by 0.4 eV on average, mostly too low, and eight refractive indices were 4% too high."}, "notes": ["Each transition is smeared by 0.1 eV, which limits how well an onset is placed.", "The onsets rest on HSE06's gap, which is too narrow in such halides, and leave out excitons, which lower a real edge and so take back part of that error. In our tests on five, that gap lay from 1.5 eV under the measured edge of absorption to 0.3 above it.", "The remaining notes are on the crystal's structure and ground state.", "In our tests on compounds of Rh, Ir, Pd, Pt or Au with oxygen or a halogen, the gap in r²SCAN+rVV10 was typically 30 to 50% narrower than HSE06's, which may itself be too wide.", "With spin–orbit coupling a gap in r²SCAN+rVV10 is usually too narrow, so it needn't be nearer the real one than the gap without."], "structure": {"cell": {"a": 5.335, "c": 25.043}, "sites": [["K", "3a", 0, 0, 0], ["Au", "3b", 0, 0, 0.5], ["I", "6c", 0, 0, 0.3982]], "relaxed_in": "r²SCAN+rVV10", "starting_structure": "a calculated one from the Alexandria database"}, "values": {"refractive_index_at_long_wavelengths": 1.74, "electronic_permittivity": 3.02, "refractive_index_at_589_nm": 1.78, "refractive_index_at_589_nm_by_polarisation": {"across c": 1.66, "along c": 2.01}, "birefringence_at_long_wavelengths": 0.311, "birefringence_at_589_nm": 0.352, "abbe_number": 22, "onset_of_direct_absorption_at_1_per_μm_eV": 4.31, "onset_above_band_gap_eV": 0.63, "onset_of_direct_absorption_at_10_per_μm_eV": 4.74, "direct_absorption_at_589_nm_per_μm": 0, "efficiency_of_an_ideal_solar_cell_0.5_μm_thick_by_direct_absorption_percent": 0.0}, "ground_state": {"method": "r²SCAN+rVV10", "program": "dft", "energy_above_hull_meV_per_atom": 158, "magnetic_order": "none"}, "notes_on_the_results": {"notes": ["Every transition is moved up by 0.73 eV, which without the coupling would make the least direct gap 4.48 eV, as in HSE06. The coupling narrows r²SCAN's least direct gap by 0.37 eV, to 3.38 eV, which the shift makes 4.11 eV. It narrows r²SCAN's band gap by 0.38 eV, and the same change turns the 4.06 eV in HSE06 into 3.68 eV.", "Up to 11 eV, the mean ε₂, smoothed by 0.1 eV, has peaks of 1.0 at 4.8 eV, 5.3 at 6.4 eV and 6.8 at 7.2 eV.", "Without the coupling, by the same functional and shift, absorption would reach 1 per μm at 4.57 eV, which is 0.51 eV above its band gap of 4.06 eV; the index at 589 nm would be 1.78; the Abbe number would be 23.2; a film's efficiency would be 0.0%."]}, "run_times": {"this_property": ["r²SCAN single point, 2 runs (4 atoms): 5 s (49 k-points) and 9 s (196 k-points) on 4 vCPUs (Intel Xeon).", "r²SCAN single point with band energies, 2 runs (4 atoms, 49 k-points): 6 s (bands at 6 k-points) and 10 s (bands at 35 k-points) on 4 vCPUs (Intel Xeon).", "HSE06 single point with band energies (4 atoms, 36 k-points, bands at 2 k-points): 11 s on 16 vCPUs (Intel Xeon).", "r²SCAN+SOC single point with band energies (4 atoms, 49 k-points, with a search for the band edges over many further k-points): 10 s on 16 vCPUs (Intel Xeon).", "r²SCAN+SOC single point with independent-particle optics (4 atoms, 108 k-points, 6,912-point k-mesh for the optics, 130 bands): 4.1 min on 16 vCPUs (Intel Xeon).", "r²SCAN single point with independent-particle optics (4 atoms, 108 k-points, 6,912-point k-mesh for the optics, 65 bands): 34 s on 16 vCPUs (Intel Xeon).", "r²SCAN single point with independent-particle optics (4 atoms, 108 k-points, 65 bands, k·p interpolation between the k-points): 31 s on 4 vCPUs (Intel Xeon).", "Together these used 84 vCPU-minutes."]}}